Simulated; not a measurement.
{"formula": "Zr5CN4", "space_group": "R-3m", "property": "plasma frequency and Fermi velocity", "method": {"name": "r²SCAN", "program": "The DFT code and BoltzTraP2 26.3.1", "known_error": "In our tests on 28 metals, its plasma frequencies missed the measured ones by 13% in the median and were mostly too high, most of all in the magnets Fe and FeSn, at 1.7 and 2.6 times the measured."}, "notes": ["BoltzTraP2 interpolated the bands from 3813 irreducible k-points. The sums over the Fermi surface are at 300 K, without spin–orbit coupling. The plasma frequency is Drude's, unscreened. All electrons are taken to have one mean free path λ, which isn't calculated. Correlations that make electrons heavier are left out.", "The remaining notes are on the crystal's structure and ground state.", "Another structure of this formula, one from Alexandria in space group I4/m, lies 13 meV per atom below the crystal."], "structure": {"cell": {"a": 3.266, "c": 39.857}, "sites": [["Zr", "3a", 0, 0, 0], ["Zr", "6c", 0, 0, 0.1998], ["Zr", "6c", 0, 0, 0.3992], ["C", "3b", 0, 0, 0.5], ["N", "6c", 0, 0, 0.0984], ["N", "6c", 0, 0, 0.2999]], "relaxed_in": "r²SCAN", "starting_structure": "a calculated one, made by putting other elements into a structure from the Materials Project or the Crystallography Open Database and relaxing it with the learned potential PET-OMat"}, "values": {"plasma_frequency_eV": 6.93, "rms_fermi_velocity_1e5_m_per_s": 8.71, "resistivity_times_mean_free_path_1e-16_ohm_m2": 9.36, "lowest_plasma_frequency_eV": 6.48, "highest_plasma_frequency_eV": 7.14, "resistivity_times_mean_free_path_along_best_axis_1e-16_ohm_m2": 8.84, "resistivity_times_mean_free_path_along_worst_axis_1e-16_ohm_m2": 10.6}, "ground_state": {"method": "r²SCAN", "program": "dft", "energy_above_hull_meV_per_atom": 16, "magnetic_order": "none"}, "notes_on_the_results": {"notes": ["The plasma frequency is 7.14 eV in the ab plane and 6.48 along c, with a root mean square of 6.93.", "The resistivity times λ is 8.84 × 10⁻¹⁶ Ω m² in the ab plane and 10.6 along c, with a harmonic mean of 9.36."]}, "run_times": {"this_property": ["r²SCAN single point with band energies (10 atoms, 361 k-points, bands at 72 k-points): 6 s on 4 vCPUs (AMD EPYC).", "r²SCAN single point with band energies, 9 runs (10 atoms, 361 k-points): from 7 s (bands at 165 k-points) to 36 s (bands at 1,906 k-points) on 16 vCPUs (AMD EPYC), summing to 2.3 min.", "BoltzTraP2, band interpolation and Boltzmann transport, 4 runs (10 atoms, 6 bands): from 12 s (515 irreducible k-points) to 16 s (72 irreducible k-points) on 4 vCPUs (Intel Xeon), summing to 58 s.", "BoltzTraP2, band interpolation and Boltzmann transport (10 atoms, 6 bands, 3,813 irreducible k-points): 65 s on 32 vCPUs (Intel Xeon).", "Together these used 75 vCPU-minutes."]}}